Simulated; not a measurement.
{"film": "amorphous Zr₂Al₂O₇", "guest": "Ca", "method": "Plane-wave PAW DFT in our DFT code, at Γ, in fixed periodic cells with one added atom of the guest. Many starts were proposed by a learned potential, and r²SCAN found every structure here, with a cutoff of 330 eV, coarse grids and a held total spin. Energies are single points at those structures, with a free spin and the program's search for lower electronic states, in r²SCAN, r²SCAN+rVV10 and PBEsol at 570 eV, and in HSE06 and DD-PBE0 at 510 eV. (The cutoffs are smooth, and the program's warnings quote their upper ends, 10% higher.) Another method may prefer another site, spin or path than r²SCAN's. DD-PBE0 is PBE0 with 1/ε∞ of exact exchange, here 0.26. A full shell with a wide gap was tested for a magnetic state only in r²SCAN. There is no spin–orbit coupling, and no thermal or zero-point term. A cell's highest filled and lowest empty Kohn–Sham levels are given where they lie at the guest, shifted for its images, which can put them outside the gap.", "cells": "The film is modelled by 6 periodic cells, with no surface, which were chosen from 8 for a low energy and a wide gap. First the learned potential PET-MAD-S 1.6 quenched them from the melt at a median rate of about 60 K/ps, with springs to keep hot anions from pairing. r²SCAN, in an earlier build of our DFT code, then aged each by keeping whichever of over 100 local disturbances lowered it, and r²SCAN+rVV10 relaxed it to zero stress. This record uses 2 of them.", "check_against_measurements": "We found no measured energy of solution or charge level to check these against. Ten ions' bonds in silica, two silicate glasses and As₂Se₃ were a mean of 3.7% from those in X-ray absorption, and mostly too long, which missed our mark of 3%. The measured ions have compensating charges nearby, which these lack, and six are in a glass of another composition.", "known_errors": "Cells scatter by a median 0.14 eV, and in 10 trials another seed's first search moved the stablest energy by a mean of 0.15 eV (each about 6% of a typical one), and at worst by 0.65 eV. In cells four times as large, 9 energies at charge +1 moved by a mean of 0.02 eV (about 1%), 16 at +2 by 0.10 eV (2%), and 10 at higher charges by 0.25 eV (5%), and at worst by 0.53 eV. About a tenth of charged sites have a potential that is centred away from the guest, and can be further off. VASP's r²SCAN, at the same structures, differed from 21 energies of solution by a mean of 0.04 eV (1.5%). A search twice as hard found a site over 0.1 eV lower for 16 of 81 charges, and ended that much higher for 3. Real films have rarer and deeper sites, and other defects, than a few small cells do, and their density may differ.", "film_alone": {"atoms_in_a_cell": {"Al": 20, "O": 70, "Zr": 20}, "density_g_per_cm3": 4.74, "r²SCAN_permittivity_at_Γ_as_a_median_of_three_cells": {"static": 15.85, "optical": 3.91}, "gap_at_Γ_eV": {"r²SCAN": 4.27, "r²SCAN+rVV10": 4.26, "PBEsol": 3.74, "HSE06": 5.4, "DD-PBE0": 6.26}}, "definitions": "An energy of solution is that of moving one atom from its own crystal (fcc Ca, relaxed in each semilocal method on a dense mesh), or from the vacuum, to the lowest site found in a cell. Any electrons go to or from the middle of that method's gap. A real contact sets another Fermi level, and each eV higher adds the charge × 1 eV, so a negative energy needn't mean that the metal dissolves. A charge is the whole cell's, and needn't be the guest's oxidation state. Its images are corrected by Kumagai and Oba's scheme. Charges from 0 to +2 were tried. A learned potential relaxed over 100 starts in a cell, in its voids and its bonds, and at each charge r²SCAN relaxed the lowest few and some others. In cell 1 r²SCAN also started from low sites found there for Ru, W and In. In cell 2 r²SCAN also started from low sites found there for Sn, Ag and Mo. The guest replaces no atom, so a slow reaction with the film could end lower. A charge has values only if r²SCAN leaves no loose electron, hole or spin in the film in at least half of the cells, though the film's own bonds may take up or give a pair of electrons. A level under 0 or over the gap lies in a band. Two of the film's atoms count as bonded up to 0.33 Å over their covalent radii's sum, unless both are Si, Ge, B or P and they share two or more N, O or C neighbours. A bond is listed as broken or made only if their distance also changes by over 0.5 Å, and a metal's contacts with metals, Si or Ge aren't listed.", "stablest_charge_at_mid-gap": {"r²SCAN": "+2", "r²SCAN+rVV10": "+2", "PBEsol": "+2", "HSE06": "+2", "DD-PBE0": "+2"}, "its_mean_energy_of_solution_eV": {"from_its_crystal": {"r²SCAN": -3.92, "r²SCAN+rVV10": -4.15, "PBEsol": -3.98}, "from_the_free_atom": {"r²SCAN": -6.02, "r²SCAN+rVV10": -6.39, "PBEsol": -6.08, "HSE06": -5.95, "DD-PBE0": -6.03}}, "methods_agree_on": {"the_sign_from_its_crystal": true, "the_sign_from_the_free_atom": true}, "by_charge": {"+2": {"mean_from_its_crystal_eV": {"r²SCAN": -3.92, "r²SCAN+rVV10": -4.15, "PBEsol": -3.98}, "mean_from_the_free_atom_eV": {"r²SCAN": -6.02, "r²SCAN+rVV10": -6.39, "PBEsol": -6.08, "HSE06": -5.95, "DD-PBE0": -6.03}, "r²SCAN_lowest_sites": {"cell 2": {"from_its_crystal_eV": -4.03, "charge_correction_in_that_eV": 0.47, "film's_bonds_changed": {"broken": {"Zr–O": 3}, "made": {"Al–O": 2, "Zr–O": 4}}, "neighbours_Å": "O 2.21, O 2.24, O 2.28, O 2.45, O 2.61, O 2.62, O 2.83", "guest's_Bader_charge_e": 1.6, "cell's_moment_μB": 0, "atoms_within_3.6_Å_of_the_guest_xyz": "O 1.06 -1.92 -0.28; O -1.42 1.41 1.01; O -0.06 1.88 -1.30; O -2.16 -1.03 -0.52; O -0.76 -1.15 2.22; O 1.91 -0.38 1.76; O 2.57 1.17 -0.24; Al -0.69 2.85 0.21; O 1.08 2.85 0.67; Al 2.66 -1.52 0.66; O 1.82 -0.57 -2.61; Zr -2.39 0.17 2.20; O -0.70 0.45 -3.32; Al 1.84 2.69 -1.03; Zr 0.79 -2.39 -2.34; O 0.95 1.52 3.04; Al 0.56 -3.51 0.53"}}}}, "charges_with_no_value": {"0": "In r²SCAN an electron lies in the film, away from the guest, in most or all of the cells.", "+1": "In r²SCAN an electron lies in the film, away from the guest, in most or all of the cells."}, "run_times": ["relaxations with a learned potential, and not DFT, 12 runs (111 atoms): 7 to 26 s each on one shared H100.", "relaxations at each charge, in r²SCAN at the searches' cutoff, in our DFT code, 2 runs (111 atoms): 580 to 910 s each on 8 vCPUs (Intel Xeon).", "relaxations at each charge, in r²SCAN at the searches' cutoff, in our DFT code, 3 runs (111 atoms): 1 to 201 s each on 4 vCPUs (AMD EPYC 9755).", "single points in r²SCAN, then r²SCAN+rVV10, then PBEsol, with the search for lower states, in our DFT code, 4 runs (110 to 111 atoms): 90 to 159 s each on 8 vCPUs (AMD EPYC, AMD EPYC 9755).", "single points in HSE06, then DD-PBE0, with the search for lower states, in our DFT code, 2 runs (110 atoms): 14 to 20 s each on one H200.", "relaxations of the film with the guest taken out, in r²SCAN at the searches' cutoff, in our DFT code, 2 runs (110 atoms): 73 to 259 s each on 4 vCPUs (AMD EPYC 9755).", "single points in HSE06, then DD-PBE0, with the search for lower states, in our DFT code, 2 runs (111 atoms): 15 s each on one H100.", "single points in r²SCAN, with the search for lower states, in our DFT code (110 atoms): 63 s on 8 vCPUs (AMD EPYC 9755).", "the free atom in r²SCAN, in our DFT code (1 atoms): 54 s on 8 vCPUs (AMD EPYC).", "the free atom in r²SCAN+rVV10, in our DFT code (1 atoms): 56 s on 8 vCPUs (AMD EPYC).", "the free atom in PBEsol, in our DFT code (1 atoms): 7 s on 8 vCPUs (AMD EPYC).", "the free atom in HSE06, in our DFT code (1 atoms): 33 s on 8 vCPUs (AMD EPYC).", "the free atom in DD-PBE0, in our DFT code (1 atoms): 80 s on 8 vCPUs (Intel Xeon).", "the guest's own crystal, relaxed in r²SCAN, in our DFT code (1 atoms): 35 s on 8 vCPUs (AMD EPYC).", "the guest's own crystal, relaxed in r²SCAN+rVV10, in our DFT code (1 atoms): 47 s on 8 vCPUs (AMD EPYC).", "the guest's own crystal, relaxed in PBEsol, in our DFT code (1 atoms): 14 s on 8 vCPUs (AMD EPYC)."]}